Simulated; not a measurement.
{"formula": "Zn2P2Se6", "space_group": "C2/m", "property": "electric field gradients and quadrupole couplings", "method": {"name": "r²SCAN+rVV10", "program": "dft", "known_error": "In our tests on 74 crystals, 83 quadrupole couplings of various elements lay typically 10% from the measured ones, and within 25% four times in five, though small ones can be far off."}, "notes": ["The gradients are for atoms at rest. Vzz is the tensor's principal value of largest size. A coupling is the size of eQVzz/h, for the isotope's tabulated quadrupole moment Q (Stone, IAEA, INDC(NDS)-0833, 2021). A site's number counts its element's sites in the structure's order.", "The remaining notes are on the crystal's structure and ground state.", "The gap in r²SCAN+rVV10 is typically 20 to 30% too narrow, by our tests."], "values": {"sites": {"Zn": {"Vzz_1e21_V_per_m2": -0.92, "asymmetry": 0.09, "Vzz_axis": "at 51° to its shortest bond (to Se)", "isotope": "67Zn", "quadrupole_coupling_size_MHz": 2.72, "highest_NQR_line_MHz": 0.813}, "P": {"Vzz_1e21_V_per_m2": -0.28, "asymmetry": 0.17}, "Se1": {"Vzz_1e21_V_per_m2": 44.0, "asymmetry": 0.04}, "Se2": {"Vzz_1e21_V_per_m2": 44.0, "asymmetry": 0.04}}}, "structure": {"cell": {"a": 6.274, "b": 10.868, "c": 7.045, "beta": 106.91}, "sites": [["Zn", "4g", 0, 0.1673, 0], ["P", "4i", 0.4461, 0, 0.8353], ["Se", "4i", 0.2428, 0, 0.2477], ["Se", "8j", 0.25, 0.3311, 0.2487]], "relaxed_in": "r²SCAN+rVV10", "starting_structure": "a calculated one, made by putting other elements into a structure from the Materials Project or the Crystallography Open Database and relaxing it with the learned potential PET-OMat"}, "ground_state": {"method": "r²SCAN+rVV10", "program": "dft", "energy_above_hull_meV_per_atom": 0, "magnetic_order": "none"}, "run_times": {"this_property": ["r²SCAN+rVV10 single point with electric field gradients (10 atoms, 180 k-points): 11 s on 16 vCPUs (AMD EPYC)."]}}